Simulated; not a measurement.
{"formula": "La4Ti5O2S12", "space_group": "Amm2", "property": "Bader charges", "method": {"name": "r²SCAN, with Bader's analysis of the density", "program": "our DFT code", "known_error": "In our tests on over 100 crystals, our DFT code's and VASP's mean charges of an element differed by 0.01 e in the median, and by about 0.3 e at most, in perchlorates, where our DFT code's match a calculation with all the electrons."}, "notes": ["Sites are numbered by element in the order of the structure's list, and are given only where an element's atoms differ by 0.05 e or more.", "A Bader charge is not an oxidation state: in a salt it's usually smaller, and in an alloy it also counts how the atoms share the space.", "Our own script averages the atoms' charges, and gives any maximum of the density on a bond between two like atoms of a non-metal or metalloid to those atoms.", "The remaining notes are on the crystal's structure and ground state.", "r²SCAN can choose the wrong magnetic order, or give one to a crystal that really has none."], "caution": "The crystal's structure or ground state is in some doubt; see the notes after the results.", "values": {"mean_charges_e": {"La": 1.98, "Ti": 1.77, "O": -1.31, "S": -1.18}, "charges_of_unlike_sites_e": {"Ti1": 1.67, "Ti2": 1.78, "Ti3": 1.67, "Ti4": 1.85, "Ti5": 1.89, "Ti6": 1.71, "S1": -1.21, "S2": -1.03, "S3": -1.18, "S4": -1.16, "S5": -1.29, "S6": -1.29, "S7": -1.1, "S8": -1.2, "S9": -1.22, "S10": -1.09, "S11": -1.21}, "mean_basin_volumes_Å3": {"La": 19.8, "Ti": 9.5, "O": 12.0, "S": 25.3}}, "structure": {"cell": {"a": 8.514, "b": 14.59, "c": 14.628}, "sites": [["La", "4c", 0.2592, 0, 0], ["La", "4c", 0.2667, 0, 0.4214], ["La", "8f", 0.2643, 0.2082, 0.2155], ["Ti", "2a", 0, 0, 0.2267], ["Ti", "2a", 0, 0, 0.7199], ["Ti", "4d", 0, 0.1804, 0.5409], ["Ti", "4e", 0.5, 0.1017, 0.611], ["Ti", "4e", 0.5, 0.1034, 0.8152], ["Ti", "4e", 0.5, 0.2471, 0.962], ["O", "2b", 0.5, 0, 0.5235], ["O", "2b", 0.5, 0, 0.8993], ["O", "4e", 0.5, 0.1889, 0.7114], ["S", "2a", 0, 0, 0.5479], ["S", "2a", 0, 0, 0.8739], ["S", "4c", 0.27, 0, 0.2116], ["S", "4c", 0.318, 0, 0.7102], ["S", "4d", 0, 0.1276, 0.3484], ["S", "4d", 0, 0.1378, 0.087], ["S", "4d", 0, 0.1649, 0.7013], ["S", "4e", 0.5, 0.131, 0.0806], ["S", "4e", 0.5, 0.1312, 0.3448], ["S", "8f", 0.2823, 0.1708, 0.882], ["S", "8f", 0.2851, 0.1736, 0.5375]], "relaxed_in": "r²SCAN", "starting_structure": "a calculated one from the Materials Project"}, "ground_state": {"method": "r²SCAN", "program": "our DFT code", "energy_above_hull_meV_per_atom": 18, "magnetic_order": "ferromagnetic"}, "notes_on_the_results": {"notes": ["The remaining notes are on the crystal's structure and ground state.", "The crystal's relaxation began in space group Pm with 46 atoms in the primitive cell, and ended within 0.03 Å of the higher symmetry of space group Amm2.", "Without a U, the gap in r²SCAN of a compound with moments on an open d shell can be several times too narrow."]}, "run_times": {"this_property": ["Our DFT code, r²SCAN single point with Bader charges (46 atoms, 48 k-points, spin-polarised): 6.2 min on 16 vCPUs (AMD EPYC)."]}}